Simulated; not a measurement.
{"material": "amorphous AlGaO₃ on monolayer MoTe₂", "family": "amorphous insulators on monolayer channels", "design": {"channel": "MoTe2", "host": "Al", "guest": "Ga", "share": 0.5, "nitrogen": 0}, "what": "one periodic stack of amorphous AlGaO₃ and monolayer MoTe₂, with two interfaces", "formula": "Al34Ga34Mo12H8O106Te24", "method": "A stack is periodic, with one perfect trigonal prismatic sheet of 12 formula units between the two faces of a film of the insulator. The film was melted and quenched alone by the learned potential PET-MAD, with every mass set to 25 u, and four hydrogens on each face, which extra anions balance (two H₂O in an oxide). Restraints kept it within 21 Å, the anions apart, and each hydrogen on an anion near its face. That potential, with D3's dispersion, laid the sheet on the film and set the stack's height. Then r²SCAN+rVV10 relaxed its atoms for up to about eight steps at Γ, and r²SCAN at one other k-point lined up the sheet and the film's middle by the potentials at their atoms. The insulator's edges are medians over 6 cells of the glass alone, which PET-MAD quenched and r²SCAN relaxed. They are from PBE0 with 1/ε∞ of exact exchange, in one snapshot of PET-MAD's zero-point and 300 K vibrations. The sheet is cut from the 2H crystal, as r²SCAN+rVV10 relaxes that. Its edges are the free sheet's in HSE06, each moved as spin–orbit coupling moves r²SCAN's. The code is our DFT code, but for the crystal, the spin–orbit shifts and the glass's ε∞, which are VASP's.", "check_against_measurements": {"summary": "This method failed its check, against 20 barriers for holes by photoemission on MoS₂ and WS₂ of one or more layers. A change of insulator was 1.31 eV off (root mean square), where 0.5 was allowed and predicting no change gives 1.28. The values were 1.0 eV off, and the worst, one each of TiO₂ and ZnO, 2.5 eV. Three changes of channel on silica were 0.95 eV off, against 0.57. Six conduction edges by internal photoemission were from 0.4 eV too low to 1.4 eV too high. These figures are from before hydrogen was tethered to the anions in the melt. The channel's gap, which the barrier for electrons subtracts, is unchecked, as are the density, the permittivity and the bonds.", "properties": {}}, "caveats": ["The barriers rest on the dipoles of the film's faces, which the potential and the assumed amount of hydrogen set, and the standard errors leave that out. The potential feels no long-range field, and nothing keeps a film unpolarised. So a stack's barriers are for the film's middle, between faces whose own can differ by 2 eV. An insulator that is grown on a sheet may meet it quite differently, and its screening of the sheet's gap isn't included.", "A stack has a gap if r²SCAN gives it over 0.3 eV at its one k-point. The others are averaged in, and the mean is unsound if they are the majority.", "By our own rule, a cell is partly crystallised if its cations' strongest Bragg peak is over half a perfect crystal's. Glassy ones have 0.15 to 0.4 of it, and some lie between.", "The hybrid's gaps of these glasses can miss those of real films by about 2 eV either way. Silica's is 9.9 eV against a measured 8.9 (Afanas'ev and Stesmans, 2000).", "The quick quench leaves defects in some films, such as molecules of water, or silicon with under four anions."], "this_stack": {"electron_barrier_ev": 0.715, "hole_barrier_ev": 3.739, "r2scan_gap_at_one_k_point_ev": 1.492}, "mean_of_all_stacks": {"electron_barrier_ev": 0.5, "hole_barrier_ev": 3.954, "percent_with_a_gap": 100.0}, "partly_crystallised": false, "strongest_bragg_peak_of_the_cations": 0.179, "closest_pair_across_without_hydrogen": {"atoms": "Te–O", "angstrom": 3.02}, "hydrogens_on_no_anion": 0, "oxygens_with_two_or_more_hydrogens": 0, "quench_ps": 15.0, "structure_from_learned_potential": {"lattice_angstrom": [[12.271, 0.0, 0.0], [-6.135, 10.627, 0.0], [0.0, 0.0, 26.372]], "sites_fractional": [["Mo", 0.1568, 0.6529, 0.0684], ["Te", 0.8248, 0.3197, 0.9999], ["Te", 0.8233, 0.3211, 0.1363], ["Mo", 0.3245, 0.9881, 0.0684], ["Te", 0.9913, 0.6536, 0.9994], ["Te", 0.9897, 0.6541, 0.1357], ["Mo", 0.1582, 0.1533, 0.0696], ["Te", 0.8232, 0.8191, 0.0004], ["Te", 0.8278, 0.8235, 0.1354], ["Mo", 0.3205, 0.4838, 0.0703], ["Te", 0.9924, 0.1539, 0.0009], ["Te", 0.9905, 0.1535, 0.1368], ["Mo", 0.4906, 0.8207, 0.0696], ["Te", 0.157, 0.4852, 0.0004], ["Te", 0.1551, 0.4867, 0.1376], ["Mo", 0.4907, 0.3209, 0.0689], ["Te", 0.1583, 0.9888, 0.9998], ["Te", 0.1581, 0.9862, 0.1367], ["Mo", 0.6587, 0.6536, 0.0694], ["Te", 0.3225, 0.3195, 0.0013], ["Te", 0.3246, 0.3196, 0.1379], ["Mo", 0.8248, 0.9874, 0.068], ["Te", 0.4864, 0.649, 0.0037], ["Te", 0.4909, 0.6532, 0.1375], ["Mo", 0.6574, 0.154, 0.0684], ["Te", 0.3242, 0.8199, 0.0008], ["Te", 0.323, 0.8206, 0.1367], ["Mo", 0.8239, 0.4872, 0.0677], ["Te", 0.491, 0.1546, 0.0004], ["Te", 0.4912, 0.1545, 0.1369], ["Mo", 0.9922, 0.8215, 0.0675], ["Te", 0.6564, 0.4874, 0.0004], ["Te", 0.6587, 0.4872, 0.1367], ["Mo", 0.9908, 0.3207, 0.0687], ["Te", 0.6571, 0.9858, 0.0003], ["Te", 0.6588, 0.9883, 0.1365], ["Al", 0.5405, 0.896, 0.6267], ["O", 0.88, 0.2783, 0.4335], ["O", 0.2858, 0.0706, 0.7845], ["Ga", 0.1699, 0.0609, 0.2786], ["O", 0.3977, 0.0208, 0.5765], ["Al", 0.6971, 0.8797, 0.446], ["O", 0.7227, 0.1053, 0.749], ["Al", 0.9036, 0.6852, 0.7084], ["Ga", 0.0058, 0.0052, 0.3927], ["O", 0.4841, 0.2645, 0.5438], ["Al", 0.7889, 0.0186, 0.7753], ["O", 0.7225, 0.5556, 0.4103], ["O", 0.5792, 0.3586, 0.7667], ["Al", 0.4686, 0.2367, 0.4254], ["O", 0.6226, 0.6321, 0.3328], ["Al", 0.1282, 0.8372, 0.653], ["O", 0.4104, 0.3044, 0.8306], ["O", 0.3014, 0.1954, 0.2525], ["Ga", 0.9632, 0.9631, 0.7064], ["O", 0.7657, 0.175, 0.3529], ["Ga", 0.2606, 0.238, 0.364], ["O", 0.7579, 0.3121, 0.6948], ["O", 0.9256, 0.124, 0.809], ["O", 0.8275, 0.1522, 0.5312], ["O", 0.487, 0.152, 0.3067], ["O", 0.9986, 0.2521, 0.8908], ["O", 0.5936, 0.7317, 0.8958], ["Al", 0.344, 0.0197, 0.3506], ["Al", 0.6777, 0.7844, 0.699], ["Ga", 0.788, 0.7049, 0.3714], ["O", 0.5368, 0.8029, 0.4222], ["O", 0.1648, 0.5912, 0.7682], ["Al", 0.5517, 0.0334, 0.7404], ["Ga", 0.3381, 0.8642, 0.5453], ["O", 0.2505, 0.3469, 0.6501], ["O", 0.8857, 0.6093, 0.7691], ["O", 0.2108, 0.3057, 0.4137], ["O", 0.3369, 0.2474, 0.7251], ["O", 0.7364, 0.7627, 0.431], ["O", 0.5629, 0.2139, 0.632], ["Ga", 0.6032, 0.2945, 0.7033], ["O", 0.2307, 0.5103, 0.5788], ["Ga", 0.3018, 0.4101, 0.5842], ["Ga", 0.3782, 0.993, 0.6459], ["Ga", 0.1733, 0.2226, 0.4758], ["O", 0.9772, 0.4718, 0.7138], ["O", 0.0726, 0.5457, 0.6292], ["Ga", 0.7543, 0.4301, 0.4242], ["O", 0.0765, 0.698, 0.3559], ["Ga", 0.8811, 0.454, 0.6539], ["O", 0.025, 0.9122, 0.2591], ["O", 0.1408, 0.1432, 0.8599], ["Ga", 0.6202, 0.5936, 0.4494], ["O", 0.4775, 0.9511, 0.5], ["O", 0.6406, 0.8345, 0.6395], ["O", 0.9177, 0.355, 0.799], ["O", 0.1394, 0.0629, 0.4421], ["Al", 0.4811, 0.1263, 0.526], ["O", 0.2215, 0.9504, 0.3044], ["O", 0.0299, 0.2434, 0.6014], ["O", 0.0743, 0.6645, 0.4637], ["Al", 0.4719, 0.593, 0.862], ["O", 0.4179, 0.7875, 0.5869], ["O", 0.8589, 0.0109, 0.4087], ["Al", 0.2113, 0.0842, 0.7221], ["O", 0.0728, 0.7159, 0.7003], ["Al", 0.978, 0.1062, 0.8736], ["O", 0.112, 0.1092, 0.3373], ["O", 0.6253, 0.5363, 0.5109], ["O", 0.2327, 0.9156, 0.401], ["O", 0.2344, 0.5356, 0.4502], ["Al", 0.0874, 0.239, 0.6642], ["Al", 0.8491, 0.6183, 0.8329], ["Al", 0.4634, 0.3863, 0.5162], ["O", 0.7892, 0.4267, 0.4918], ["O", 0.244, 0.9955, 0.6765], ["O", 0.0127, 0.4217, 0.5215], ["O", 0.537, 0.7557, 0.7303], ["O", 0.3977, 0.3684, 0.3313], ["O", 0.8943, 0.959, 0.5811], ["O", 0.5005, 0.5722, 0.6654], ["O", 0.7268, 0.6983, 0.2321], ["O", 0.6188, 0.2742, 0.4025], ["Al", 0.5675, 0.4357, 0.8195], ["Al", 0.9023, 0.3368, 0.3613], ["O", 0.6764, 0.026, 0.4479], ["Al", 0.9436, 0.1185, 0.5555], ["O", 0.0995, 0.8765, 0.8649], ["O", 0.745, 0.7105, 0.5965], ["O", 0.4778, 0.0095, 0.3763], ["Ga", 0.1369, 0.5671, 0.4929], ["O", 0.8338, 0.6325, 0.3152], ["O", 0.2876, 0.6424, 0.6747], ["Ga", 0.1848, 0.4351, 0.3914], ["O", 0.8976, 0.4032, 0.2947], ["O", 0.9853, 0.2482, 0.7064], ["Al", 0.5393, 0.34, 0.6031], ["O", 0.3991, 0.6571, 0.8217], ["O", 0.3396, 0.4964, 0.7395], ["O", 0.6435, 0.028, 0.5908], ["O", 0.9695, 0.836, 0.67], ["Al", 0.2553, 0.6658, 0.6081], ["O", 0.3982, 0.1094, 0.4685], ["Ga", 0.0445, 0.4047, 0.5891], ["Al", 0.8089, 0.1238, 0.4118], ["O", 0.84, 0.7419, 0.855], ["Al", 0.0047, 0.2927, 0.8275], ["O", 0.0271, 0.6793, 0.2632], ["Al", 0.6596, 0.0318, 0.5198], ["O", 0.6802, 0.8861, 0.5163], ["O", 0.0964, 0.1047, 0.6798], ["O", 0.0232, 0.1436, 0.5009], ["Al", 0.2378, 0.9988, 0.4556], ["Al", 0.7625, 0.5332, 0.5326], ["O", 0.4709, 0.5694, 0.4261], ["O", 0.8686, 0.9635, 0.8966], ["O", 0.6846, 0.8806, 0.8122], ["Ga", 0.847, 0.3047, 0.501], ["Ga", 0.72, 0.8429, 0.5776], ["Ga", 0.1467, 0.0095, 0.8241], ["O", 0.0749, 0.8281, 0.5884], ["O", 0.5769, 0.5772, 0.8242], ["Ga", 0.8658, 0.2772, 0.7319], ["O", 0.2063, 0.8913, 0.5042], ["O", 0.3298, 0.5651, 0.3582], ["Al", 0.1691, 0.7517, 0.411], ["O", 0.4848, 0.9195, 0.7856], ["Ga", 0.456, 0.2812, 0.2835], ["Al", 0.4124, 0.6256, 0.6978], ["O", 0.905, 0.68, 0.5328], ["Ga", 0.6763, 0.5713, 0.646], ["Ga", 0.2685, 0.3159, 0.8538], ["Ga", 0.682, 0.5735, 0.2786], ["O", 0.8359, 0.5725, 0.6604], ["O", 0.2556, 0.8169, 0.6307], ["Ga", 0.3941, 0.402, 0.6925], ["O", 0.0509, 0.3611, 0.353], ["O", 0.4606, 0.4316, 0.5836], ["Ga", 0.9894, 0.5294, 0.7827], ["Ga", 0.7563, 0.8248, 0.8626], ["Al", 0.3853, 0.6574, 0.4182], ["Ga", 0.609, 0.1624, 0.351], ["Ga", 0.4762, 0.9137, 0.4307], ["Al", 0.4221, 0.2171, 0.7749], ["O", 0.549, 0.3967, 0.6692], ["Ga", 0.0533, 0.8124, 0.3133], ["Al", 0.0741, 0.7482, 0.5266], ["Al", 0.2624, 0.53, 0.7881], ["Al", 0.1309, 0.6046, 0.6982], ["O", 0.6947, 0.461, 0.5903], ["O", 0.3176, 0.7612, 0.4193], ["O", 0.9526, 0.8479, 0.3636], ["Ga", 0.462, 0.5291, 0.3568], ["O", 0.8783, 0.4605, 0.3801], ["O", 0.472, 0.3641, 0.4504], ["O", 0.5979, 0.4118, 0.2601], ["Ga", 0.6911, 0.2, 0.5986], ["O", 0.9798, 0.5931, 0.8512], ["O", 0.3576, 0.4584, 0.8911], ["O", 0.1719, 0.379, 0.8161], ["O", 0.647, 0.1818, 0.5257], ["O", 0.8542, 0.338, 0.6018], ["O", 0.7431, 0.6863, 0.7041], ["O", 0.2921, 0.3309, 0.5202], ["Al", 0.5186, 0.8027, 0.7924], ["O", 0.4992, 0.1429, 0.7374], ["O", 0.807, 0.9333, 0.7229], ["O", 0.7137, 0.4692, 0.853], ["O", 0.1926, 0.693, 0.5454], ["Ga", 0.9185, 0.8062, 0.5912], ["Ga", 0.9388, 0.5629, 0.3211], ["O", 0.0652, 0.981, 0.7604], ["O", 0.3502, 0.1574, 0.3791], ["O", 0.5014, 0.967, 0.6767], ["H", 0.9498, 0.3998, 0.2682], ["H", 0.6587, 0.7152, 0.228], ["H", 0.9411, 0.9001, 0.2563], ["H", 0.1086, 0.6882, 0.2566], ["H", 0.0098, 0.8426, 0.8712], ["H", 0.5751, 0.7862, 0.9159], ["H", 0.054, 0.674, 0.8587], ["H", 0.7313, 0.401, 0.8541]]}, "structure_after_r2scan": {"lattice_angstrom": [[12.271, 0.0, 0.0], [-6.135, 10.627, 0.0], [0.0, 0.0, 26.372]], "sites_fractional": [["Mo", 0.2103, 0.6207, 0.0683], ["Te", 0.8628, 0.2873, 0.9979], ["Te", 0.8633, 0.2889, 0.1395], ["Mo", 0.3524, 0.9429, 0.0689], ["Te", 0.0311, 0.6206, 0.0044], ["Te", 0.0314, 0.6216, 0.1308], ["Mo", 0.2117, 0.1213, 0.0693], ["Te", 0.8642, 0.7883, 0.9973], ["Te", 0.8689, 0.7901, 0.1376], ["Mo", 0.3469, 0.4381, 0.0699], ["Te", 0.0332, 0.1228, 0.0059], ["Te", 0.0317, 0.1218, 0.1321], ["Mo", 0.5303, 0.7991, 0.0695], ["Te", 0.1958, 0.4528, 0.9978], ["Te", 0.1948, 0.4547, 0.1399], ["Mo", 0.5312, 0.3033, 0.0694], ["Te", 0.2003, 0.9568, 0.9974], ["Te", 0.1974, 0.9533, 0.1394], ["Mo", 0.7116, 0.622, 0.069], ["Te", 0.3635, 0.288, 0.9985], ["Te", 0.3643, 0.2872, 0.1405], ["Mo", 0.8534, 0.9431, 0.068], ["Te", 0.527, 0.616, 0.008], ["Te", 0.5298, 0.6189, 0.1325], ["Mo", 0.7088, 0.1223, 0.0693], ["Te", 0.3654, 0.7882, 0.9983], ["Te", 0.3636, 0.7875, 0.1393], ["Mo", 0.8509, 0.4418, 0.0684], ["Te", 0.5309, 0.1237, 0.0057], ["Te", 0.5302, 0.1229, 0.1327], ["Mo", 0.0332, 0.8017, 0.0672], ["Te", 0.6973, 0.4556, 0.9981], ["Te", 0.7, 0.457, 0.1398], ["Mo", 0.0296, 0.3012, 0.0688], ["Te", 0.6968, 0.9551, 0.9992], ["Te", 0.6988, 0.9545, 0.139], ["Al", 0.5279, 0.8983, 0.626], ["O", 0.8648, 0.2818, 0.4331], ["O", 0.2818, 0.0761, 0.7828], ["Ga", 0.1414, 0.0584, 0.2825], ["O", 0.3912, 0.0351, 0.5776], ["Al", 0.6841, 0.884, 0.4467], ["O", 0.717, 0.1127, 0.7494], ["Al", 0.9078, 0.6969, 0.7071], ["Ga", 0.9911, 0.0075, 0.3958], ["O", 0.4833, 0.2718, 0.5441], ["Al", 0.7835, 0.0256, 0.7758], ["O", 0.7121, 0.5617, 0.4122], ["O", 0.5748, 0.363, 0.7685], ["Al", 0.4524, 0.2449, 0.4235], ["O", 0.6184, 0.6485, 0.3354], ["Al", 0.1366, 0.8488, 0.6494], ["O", 0.4042, 0.3085, 0.8303], ["O", 0.2764, 0.2155, 0.2774], ["Ga", 0.9577, 0.9695, 0.7061], ["O", 0.7517, 0.1776, 0.3529], ["Ga", 0.2502, 0.2441, 0.3533], ["O", 0.7545, 0.3212, 0.6953], ["O", 0.92, 0.1295, 0.8095], ["O", 0.8159, 0.1557, 0.5319], ["O", 0.4766, 0.1635, 0.3067], ["O", 0.9987, 0.2574, 0.8911], ["O", 0.587, 0.7378, 0.8954], ["Al", 0.3261, 0.0238, 0.3514], ["Al", 0.6732, 0.7932, 0.6986], ["Ga", 0.7773, 0.7115, 0.3744], ["O", 0.5236, 0.8098, 0.4232], ["O", 0.1625, 0.598, 0.7673], ["Al", 0.5463, 0.0393, 0.7396], ["Ga", 0.3224, 0.8716, 0.5518], ["O", 0.2426, 0.3528, 0.6497], ["O", 0.8885, 0.6199, 0.7675], ["O", 0.2074, 0.3103, 0.4087], ["O", 0.3334, 0.2543, 0.7236], ["O", 0.7235, 0.7665, 0.4343], ["O", 0.554, 0.2175, 0.6333], ["Ga", 0.6043, 0.3094, 0.7059], ["O", 0.222, 0.5117, 0.5769], ["Ga", 0.2896, 0.4088, 0.5827], ["Ga", 0.4051, 0.0482, 0.6476], ["Ga", 0.1678, 0.2308, 0.4715], ["O", 0.9744, 0.4797, 0.7138], ["O", 0.0645, 0.5464, 0.6285], ["Ga", 0.7398, 0.4327, 0.4238], ["O", 0.0647, 0.6999, 0.3546], ["Ga", 0.8797, 0.4619, 0.6536], ["O", 0.0031, 0.9115, 0.2608], ["O", 0.1365, 0.147, 0.8587], ["Ga", 0.6078, 0.5959, 0.4519], ["O", 0.4641, 0.9622, 0.5015], ["O", 0.6357, 0.8446, 0.6394], ["O", 0.9153, 0.3613, 0.7988], ["O", 0.1216, 0.0617, 0.4463], ["Al", 0.4718, 0.1294, 0.5239], ["O", 0.2026, 0.9544, 0.3053], ["O", 0.024, 0.2481, 0.5999], ["O", 0.0601, 0.6685, 0.4624], ["Al", 0.4656, 0.5989, 0.863], ["O", 0.4129, 0.7878, 0.5844], ["O", 0.8423, 0.0121, 0.4107], ["Al", 0.2072, 0.0902, 0.7205], ["O", 0.0761, 0.727, 0.697], ["Al", 0.9749, 0.1105, 0.8748], ["O", 0.0854, 0.1081, 0.3407], ["O", 0.6162, 0.5426, 0.5141], ["O", 0.2182, 0.9191, 0.402], ["O", 0.2217, 0.5377, 0.4494], ["Al", 0.08, 0.2434, 0.663], ["Al", 0.847, 0.6271, 0.831], ["Al", 0.4565, 0.3896, 0.517], ["O", 0.7771, 0.4307, 0.4915], ["O", 0.2484, 0.0072, 0.674], ["O", 0.9991, 0.4261, 0.5209], ["O", 0.531, 0.7628, 0.7296], ["O", 0.4116, 0.3842, 0.3399], ["O", 0.8893, 0.9674, 0.5775], ["O", 0.4955, 0.5789, 0.6644], ["O", 0.733, 0.7307, 0.2383], ["O", 0.6031, 0.2776, 0.402], ["Al", 0.5612, 0.4407, 0.8212], ["Al", 0.8891, 0.3402, 0.3609], ["O", 0.6622, 0.0317, 0.4487], ["Al", 0.938, 0.127, 0.5522], ["O", 0.09, 0.8769, 0.8617], ["O", 0.7418, 0.7206, 0.5971], ["O", 0.4613, 0.0134, 0.3762], ["Ga", 0.1226, 0.5698, 0.4906], ["O", 0.8242, 0.6403, 0.3169], ["O", 0.2819, 0.6472, 0.6726], ["Ga", 0.1771, 0.4389, 0.3903], ["O", 0.8823, 0.4046, 0.2942], ["O", 0.9763, 0.2512, 0.7046], ["Al", 0.534, 0.3478, 0.6034], ["O", 0.3943, 0.6631, 0.8212], ["O", 0.3346, 0.5033, 0.7384], ["O", 0.6293, 0.0324, 0.5905], ["O", 0.9682, 0.8457, 0.6691], ["Al", 0.2482, 0.6668, 0.605], ["O", 0.3849, 0.1191, 0.4683], ["Ga", 0.0368, 0.4079, 0.5872], ["Al", 0.7945, 0.1268, 0.4119], ["O", 0.833, 0.7502, 0.8496], ["Al", 0.0005, 0.2974, 0.8282], ["O", 0.0072, 0.6815, 0.2621], ["Al", 0.6474, 0.0358, 0.5198], ["O", 0.6684, 0.8918, 0.5169], ["O", 0.092, 0.111, 0.6789], ["O", 0.0182, 0.174, 0.4971], ["Al", 0.2255, 0.0026, 0.4569], ["Al", 0.7546, 0.5383, 0.5327], ["O", 0.4602, 0.5782, 0.4296], ["O", 0.8644, 0.9669, 0.8964], ["O", 0.6779, 0.8874, 0.8117], ["Ga", 0.8347, 0.3083, 0.5003], ["Ga", 0.7135, 0.8505, 0.5773], ["Ga", 0.1424, 0.0137, 0.8228], ["O", 0.0699, 0.8368, 0.5872], ["O", 0.5679, 0.581, 0.824], ["Ga", 0.8613, 0.2838, 0.7323], ["O", 0.1985, 0.8958, 0.5054], ["O", 0.3231, 0.5726, 0.3588], ["Al", 0.1556, 0.7551, 0.41], ["O", 0.4792, 0.9265, 0.7849], ["Ga", 0.4549, 0.2998, 0.2883], ["Al", 0.4075, 0.6325, 0.6967], ["O", 0.8975, 0.6832, 0.5335], ["Ga", 0.6764, 0.5808, 0.6466], ["Ga", 0.2617, 0.3196, 0.8541], ["Ga", 0.676, 0.5931, 0.2789], ["O", 0.8348, 0.581, 0.6606], ["O", 0.2501, 0.8175, 0.6225], ["Ga", 0.3882, 0.4096, 0.6913], ["O", 0.0395, 0.3682, 0.3538], ["O", 0.4482, 0.4295, 0.585], ["Ga", 0.9885, 0.5366, 0.7828], ["Ga", 0.749, 0.8307, 0.8626], ["Al", 0.3733, 0.6634, 0.4192], ["Ga", 0.5947, 0.1653, 0.3512], ["Ga", 0.4608, 0.9194, 0.4321], ["Al", 0.4159, 0.2236, 0.7744], ["O", 0.5479, 0.4057, 0.67], ["Ga", 0.0335, 0.8113, 0.3133], ["Al", 0.0652, 0.7508, 0.526], ["Al", 0.2584, 0.5354, 0.788], ["Al", 0.128, 0.6111, 0.6971], ["O", 0.6896, 0.4676, 0.5914], ["O", 0.304, 0.7654, 0.4199], ["O", 0.9421, 0.8502, 0.3678], ["Ga", 0.4595, 0.5431, 0.3601], ["O", 0.8626, 0.4627, 0.379], ["O", 0.4715, 0.3765, 0.4514], ["O", 0.5855, 0.4318, 0.2588], ["Ga", 0.6854, 0.2044, 0.5972], ["O", 0.9736, 0.5973, 0.8508], ["O", 0.351, 0.4624, 0.8906], ["O", 0.167, 0.3842, 0.8152], ["O", 0.6397, 0.1889, 0.5254], ["O", 0.8455, 0.3414, 0.6025], ["O", 0.7402, 0.6962, 0.7033], ["O", 0.2851, 0.3324, 0.5189], ["Al", 0.5128, 0.8093, 0.7923], ["O", 0.493, 0.1497, 0.7336], ["O", 0.8021, 0.9418, 0.7227], ["O", 0.7113, 0.4787, 0.8517], ["O", 0.1798, 0.6908, 0.5431], ["Ga", 0.9151, 0.8163, 0.5918], ["Ga", 0.9251, 0.5651, 0.32], ["O", 0.062, 0.9875, 0.7589], ["O", 0.3303, 0.1593, 0.3797], ["O", 0.494, 0.9741, 0.676], ["H", 0.9256, 0.3965, 0.2653], ["H", 0.666, 0.7443, 0.227], ["H", 0.9166, 0.8895, 0.2537], ["H", 0.0859, 0.691, 0.2503], ["H", 0.0019, 0.8483, 0.8694], ["H", 0.5747, 0.7843, 0.9222], ["H", 0.0475, 0.6745, 0.8619], ["H", 0.7298, 0.4116, 0.8566]]}, "definitions": "The barrier for holes is the channel's valence edge less the insulator's, and that for electrons is the insulator's conduction edge less the channel's. By our own rule, the glass's valence edge passes over one filled level for every 20 anions, which in oxides usually puts it 0.2 to 0.7 eV under the highest, and with nitrogen can put it further. Its conduction edge passes over up to as many empty levels that are spread over fewer than ten atoms.", "run_times": ["r²SCAN and HSE06 on the channel in our DFT code, 2 runs (3 to 12 atoms): 17 to 235 s each on 16 vCPUs (AMD EPYC, Intel Xeon).", "melt, quench and vibrations of the glass with PET-MAD, 6 runs (125 atoms): 2,563 to 3,198 s each on 4 vCPUs (AMD EPYC).", "r²SCAN relaxation of the glass in our DFT code, 6 runs (125 atoms): 83 to 258 s each on 16 vCPUs (AMD EPYC).", "levels of the glass in our DFT code, once with HSE06 and twice with dielectric-dependent PBE0, 6 runs (125 atoms): 264 to 330 s each on 16 vCPUs (AMD EPYC).", "melt and quench of the film with PET-MAD, 16 runs (182 atoms): 2,465 to 5,825 s each on 4 vCPUs (AMD EPYC).", "relaxation of the sheet on the film with PET-MAD and D3, 16 runs (218 atoms): 410 to 1,453 s each on 4 vCPUs (AMD EPYC).", "r²SCAN+rVV10 relaxation of the stack in our DFT code, 16 runs (218 atoms): 96 to 310 s each on 16 vCPUs (AMD EPYC, Intel Xeon)."]}